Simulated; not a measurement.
{"reaction": "SnMe(OMe)3 → Sn(OMe)3 + Me", "what": "Loss of Me from trimethoxo(methyl)tin as a radical, in the gas", "ligands": {"Me": "methyl", "OMe": "methoxo"}, "about": "Each species is calculated as one uncharged molecule in vacuum, in its lowest form found, whatever its form in a real solid, liquid or vapour. Molecules are chosen to fill series, and some have never been made.", "series": ["Loss of Me from MMe(OMe)3 as a radical, in the gas", "Loss of Me from SnMeZ3 as a radical, in the gas", "Loss of Me from SnMeₙ(OMe)₄₋ₙ as a radical, in the gas"], "method": {"program": "The DFT code, in Gaussian basis sets, with all electrons and scalar relativity (X2C).", "structures": "Shapes, conformers and spins were searched with the learned potential OrbMol-v2. The lowest few of each spin were then relaxed in PBE0-D3(BJ), which also gave the harmonic vibrations. That used x2c-TZVPPall on C and H, and the energies' basis on other atoms.", "energies": "Single points on those structures, each with a search for lower electronic states, in x2c-TZVPPall (quadruple zeta from K on) with added diffuse functions, and with no counterpoise correction. Open shells are unrestricted, and so is a singlet where that lowers it. Each species has the spin that is lowest in ωB97M-V, which is the main method. ωB97M(2) is a double hybrid.", "CCSD(T)": "On restricted Hartree–Fock orbitals, in x2c-TZVPPall, plus MP2's change on going to x2c-QZVPPall with added diffuse functions. Hf to Hg instead have cc-pwCVTZ-PP and cc-pwCVQZ-PP, with core potentials. The valence is correlated, with any shells just under it, and the rest is frozen. It isn't extrapolated to a complete basis.", "thermal_terms": "An ideal gas at 1 bar, of rigid rotors with PBE0-D3(BJ)'s unscaled harmonic vibrations. The entropy of modes under about 100 cm⁻¹ is damped by Grimme's formula. Only one conformer counts, so entropies and free energies of floppy molecules are rough. All the methods share these terms, and the spin–orbit shift.", "charges_and_bond_orders": "Intrinsic charges and spin populations come from the DFT code's own form of intrinsic atomic orbitals, and bond orders are Wiberg–Mayer indices in similar orbitals.", "spin_orbit_coupling": "Its shift is that of self-consistent two-component PBE0, in a triple-zeta basis with spin–orbit core potentials on heavy atoms. A light degenerate radical has its first-order lowering instead, and a free F, Cl or Br atom has its hydride's shift plus that lowering (an atom's from the DFT code's built-in PBE atom)."}, "check_against_measurements": "On 36 measured main-group bond enthalpies (nearly all to H, halogens or alkyls, and none of them to Ga or In), ωB97M-V is off by a mean of 10 kJ/mol (3.1%), and passes the marks that were set beforehand. Its changes between like molecules are 18% off, and 40 of the 40 clear ones have the right sign. The other methods' mean errors are PBE0-D3(BJ) 4.7% on 39, r²SCAN-D4 5.4% on 39, ωB97M(2) 3.3%, CCSD(T) 3.3% on 38. Cases that the two ωB97M functionals were probably fitted to don't count for those.", "check_of_the_search": "Of 139 random reactions that were searched again, with 2.5 times the effort and other random starts, 0 of 263 species and 2 of 32 saddles came out over 4 kJ/mol lower. The largest fall in a barrier was 41 kJ/mol (13%). The reaction enthalpies moved by a mean of 0.1 kJ/mol (0.04%). That leaves out 1 whose repeat hadn't ended.", "products_less_reactants": {"enthalpy_at_298_K_kJ_per_mol": {"ωB97M-V": 287.1, "PBE0-D3(BJ)": 272.0, "r²SCAN-D4": 245.8, "ωB97M(2)": 290.7, "CCSD(T)": 290.9}, "agreement": "The 5 values agree on its sign. They span 45 kJ/mol, or 16% of ωB97M-V's.", "its_parts_kJ_per_mol": {"ωB97M-V electronic energy": 302.2, "spin–orbit shift": 0.0, "PBE0-D3(BJ) zero-point energy": -20.1, "heating to 298 K": 4.9}, "PBE0-D3(BJ)_entropy_at_298_K_J_per_mol_K": 164, "ωB97M-V_Gibbs_energy_at_1_bar_kJ_per_mol": {"298 K": 238, "500 K": 204, "700 K": 171}, "D3(BJ)_dispersion's_part_of_PBE0's_value_kJ_per_mol": 10.9}, "the_broken_bond_in_PBE0-D3(BJ)": {"ligand": "Me", "distances_Å": {"Sn–C": 2.107}, "bond_order": 0.9, "relaxed_force_constant_N_per_m": 235, "ligand's_intrinsic_charge_e": -0.22, "ligand's_Bader_charge_e": -0.28, "electronic_energy_to_part_the_unrelaxed_fragments_kJ_per_mol": 334, "their_relaxation_afterwards_kJ_per_mol": {"the rest": -21, "the ligand": -27}}, "ceilings_on_the_rate": {"method": "A rough ceiling, as no path was searched: the equilibrium constant, times the rate at which the two products would rejoin if every collision of hard spheres 5 Å across did so, and at most kT/h. A barrier to rejoining, a change of spin or the need to line up makes the real rate lower, perhaps by powers of ten. It's the forward rate alone, in the high-pressure limit, so a small molecule at a reactor's pressure can be far slower, and a surface far faster. The rates aren't checked against measurements, and an error of 10 kJ/mol changes one 8-fold at 300 °C. The methods share their entropies, whose error can be tenfold too, and isn't in the spread.", "200 °C": {"log10_of_the_rate_per_s": {"ωB97M-V": -13.1, "PBE0-D3(BJ)": -11.4, "r²SCAN-D4": -8.5, "ωB97M(2)": -13.5, "CCSD(T)": -13.5}, "spread_across_methods_in_powers_of_ten": 5.0, "in_ωB97M-V": {"set_by": "the products' parting", "ΔH_kJ_per_mol": 287, "log10_of_the_prefactor_of_exp(−ΔH/RT)_per_s": 18.7}}, "300 °C": {"log10_of_the_rate_per_s": {"ωB97M-V": -7.5, "PBE0-D3(BJ)": -6.2, "r²SCAN-D4": -3.8, "ωB97M(2)": -7.9, "CCSD(T)": -7.9}, "spread_across_methods_in_powers_of_ten": 4.1, "in_ωB97M-V": {"set_by": "the products' parting", "ΔH_kJ_per_mol": 287, "log10_of_the_prefactor_of_exp(−ΔH/RT)_per_s": 18.6}}, "400 °C": {"log10_of_the_rate_per_s": {"ωB97M-V": -3.7, "PBE0-D3(BJ)": -2.5, "r²SCAN-D4": -0.5, "ωB97M(2)": -4.0, "CCSD(T)": -4.0}, "spread_across_methods_in_powers_of_ten": 3.5, "in_ωB97M-V": {"set_by": "the products' parting", "ΔH_kJ_per_mol": 286, "log10_of_the_prefactor_of_exp(−ΔH/RT)_per_s": 18.5}}}, "species": [{"species": "SnMe(OMe)3", "name": "trimethoxo(methyl)tin", "formula": "C4H12O3Sn", "spin": "singlet", "starts_relaxed": {"by the learned potential": 36, "by DFT, until clearly higher": 2}, "in_PBE0-D3(BJ)": {"bonds_to_the_centre": [{"ligand": "Me", "count": 1, "distances_Å": {"Sn–C": 2.107}, "bond_order": 0.9, "relaxed_force_constant_N_per_m": 235, "ligand's_intrinsic_charge_e": -0.22}, {"ligand": "OMe", "count": 3, "distances_Å": {"Sn–O": 1.961}, "bond_order": 0.7, "relaxed_force_constant_N_per_m": 315, "ligand's_intrinsic_charge_e": -0.49}], "angles_degrees": {"C–Sn–O": [112], "O–Sn–O": [107]}, "centre's_charge_e": {"intrinsic": 1.7, "Bader": 2.22}, "dipole_moment_D": 0.27, "highest_filled_level_eV": -7.64, "orbital_gap_eV": 6.84, "zero_point_energy_kJ_per_mol": 422.6, "entropy_at_298_K_J_per_mol_K": 488, "strongest_harmonic_infrared_bands_[cm⁻¹,km/mol]": [[559, 176], [1103, 207], [1125, 345], [2997, 218], [3053, 125]], "atoms_Å": "Sn 0.000 0.000 0.000; C -1.257 -0.187 1.680; H -0.814 0.351 2.515; H -2.232 0.234 1.442; H -1.360 -1.241 1.930; C -0.390 -0.612 -2.847; O -0.997 -0.098 -1.686; H 0.118 -1.566 -2.666; H 0.340 0.088 -3.273; H -1.169 -0.780 -3.595; C 1.313 2.318 -1.238; O 0.961 1.709 -0.018; H 2.172 1.824 -1.709; H 1.591 3.356 -1.036; H 0.486 2.323 -1.957; C 2.621 -1.161 -0.646; O 1.361 -1.411 -0.069; H 3.070 -0.229 -0.283; H 3.289 -1.984 -0.380; H 2.569 -1.110 -1.741"}}, {"species": "Sn(OMe)3", "name": "trimethoxotin", "formula": "C3H9O3Sn", "spin": "doublet", "⟨S²⟩_in_ωB97M-V": 0.758, "starts_relaxed": {"by the learned potential": 32, "by DFT, until clearly higher": 3}, "in_PBE0-D3(BJ)": {"bonds_to_the_centre": [{"ligand": "OMe", "count": 3, "distances_Å": {"Sn–O": 1.978}, "bond_order": 0.77, "relaxed_force_constant_N_per_m": 265, "ligand's_intrinsic_charge_e": -0.44}], "angles_degrees": {"O–Sn–O": [104]}, "centre's_charge_e": {"intrinsic": 1.32, "Bader": 1.77}, "centre's_intrinsic_spin_population": 0.51, "dipole_moment_D": 1.25, "highest_filled_level_eV": -6.6, "orbital_gap_eV": 2.72, "zero_point_energy_kJ_per_mol": 324.3, "entropy_at_298_K_J_per_mol_K": 457, "strongest_harmonic_infrared_bands_[cm⁻¹,km/mol]": [[522, 134], [1093, 510], [3003, 284], [3067, 101], [3088, 53]], "atoms_Å": "Sn 0.000 0.000 0.000; C -2.738 -0.532 -1.035; O -1.878 -0.614 0.077; H -3.759 -0.685 -0.676; H -2.691 0.444 -1.530; H -2.525 -1.310 -1.777; C 0.822 2.752 -0.779; O -0.105 1.713 -0.984; H 1.784 2.545 -1.261; H 1.001 2.952 0.282; H 0.411 3.657 -1.234; C -0.016 -0.218 2.967; O 0.393 0.549 1.859; H 0.085 0.408 3.858; H 0.613 -1.104 3.108; H -1.060 -0.539 2.891"}}, {"species": "Me", "name": "methyl radical", "formula": "CH3", "smiles": "[CH3]", "spin": "doublet", "⟨S²⟩_in_ωB97M-V": 0.753}], "run_times": ["search over shapes, conformers and spins, with the learned potential OrbMol-v2, 3 runs (4 to 20 atoms): 14 to 199 s each on 4 vCPUs (AMD EPYC).", "PBE0-D3(BJ) relaxations and vibrations, in the DFT code, 2 runs (16 to 20 atoms): 294 to 501 s each on 8 vCPUs (AMD EPYC).", "single points in four functionals, with PBE0's charges and bond orders, in the DFT code, 2 runs (16 to 20 atoms): 79 to 117 s each on 8 vCPUs (AMD EPYC).", "PBE0-D3(BJ) relaxations and vibrations, in the DFT code (4 atoms): 14 s on 4 vCPUs (Intel Xeon).", "single points in four functionals, with PBE0's charges and bond orders, in the DFT code (4 atoms): 15 s on 4 vCPUs (AMD EPYC).", "PBE0 single points without and with spin–orbit coupling, in the DFT code (20 atoms): 16 s on 8 vCPUs (AMD EPYC).", "CCSD(T) in a triple-zeta basis, and MP2 in a quadruple-zeta one, in the DFT code, 2 runs (16 to 20 atoms): 249 to 672 s each on 32 vCPUs (AMD EPYC).", "PBE0 single points without and with spin–orbit coupling, in the DFT code, 2 runs (4 to 16 atoms): 3 to 123 s each on 4 vCPUs (AMD EPYC).", "CCSD(T) in a triple-zeta basis, and MP2 in a quadruple-zeta one, in the DFT code, in which at least one calculation stopped for want of memory (16 atoms): 111 s on 16 vCPUs (AMD EPYC).", "CCSD(T) in a triple-zeta basis, and MP2 in a quadruple-zeta one, in the DFT code (4 atoms): 4 s on 4 vCPUs (AMD EPYC).", "PBE0-D3(BJ) single points of the two unrelaxed fragments, in the DFT code (16 atoms): 13 s on 4 vCPUs (AMD EPYC)."]}